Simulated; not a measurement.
{"formula": "MgMnTi2O6", "space_group": "R3", "property": "band gap and magnetic moments under pressure", "method": {"name": "r²SCAN+U (U = 1.7 eV on Mn and 1.4 eV on Ti), from cells of slightly less and more volume with the shape and atoms relaxed, at 0 K", "program": "dft", "known_error": "In our tests of r²SCAN on nine mostly stiff crystals without moments, the gap's dE/d ln V was on average 1.0 eV from the measured one and its dE/dP 7 meV per GPa, though a soft crystal's error per GPa can be many times that, and those tests say nothing of a magnet's slopes."}, "notes": ["The remaining notes are on the crystal's structure and ground state.", "In our tests on oxides of divalent Mn or Ni, the gap in r²SCAN with a U was mostly too narrow, by up to 1.8 eV.", "r²SCAN+U can choose the wrong magnetic order, or give one to a crystal that really has none."], "values": {"gap_slope_with_pressure_meV_per_GPa": -20.0, "gap_slope_with_log_volume_eV": 3.47, "least_direct_gap_slope_with_log_volume_eV": 3.45, "log_moment_slope_with_log_volume": 0.08, "hydrostatic_bulk_modulus_GPa": 174}, "structure": {"cell": {"a": 5.108, "c": 14.042}, "sites": [["Mg", "3a", 0, 0, 0], ["Mn", "3a", 0, 0, 0.2847], ["Ti", "3a", 0, 0, 0.4978], ["Ti", "3a", 0, 0, 0.7901], ["O", "9b", 0.0157, 0.6499, 0.067], ["O", "9b", 0.0511, 0.3511, 0.5579]], "relaxed_in": "r²SCAN+U (U = 1.7 eV on Mn and 1.4 eV on Ti)", "starting_structure": "a calculated one from the Materials Project"}, "ground_state": {"method": "r²SCAN+U", "program": "dft", "energy_above_hull_meV_per_atom": 3, "band_gap_eV": 2.56, "magnetic_order": "antiferromagnetic"}, "notes_on_the_results": {"notes": ["With 2% less and more volume (steps of 0.02 in ln V), and the shape and atoms relaxed, in the same magnetic order, the pressure changes by +3.63 and −3.33 GPa, which is a bulk modulus of 174 GPa. Each 1% of volume changes a by 0.27% and c by 0.47%.", "The r²SCAN+U gap changes by −69 meV when squeezed and by +69 meV when stretched, so dE/d ln V is 3.47 eV and dE/dP is −20.0 meV per GPa.", "The least direct gap changes by −68 meV when squeezed and by +69 meV when stretched, so its dE/d ln V is 3.45 eV and its dE/dP is −19.8 meV per GPa.", "The integral of the spin density's size, which is 0.49 μB per atom, changes by −0.17% when squeezed and by +0.16% when stretched, so d ln m/d ln V is 0.08."]}, "run_times": {"this_property": ["r²SCAN+U relaxation in a fixed cell, 9 runs (20 atoms, 192 k-points, spin-polarised): from 41 s (1 step) to 86 s (5 steps) on 16 vCPUs (AMD EPYC), summing to 11 min.", "r²SCAN+U single point with band energies, 3 runs (20 atoms, 192 k-points, bands at 99 k-points, spin-polarised): 49 to 63 s each on 16 vCPUs (AMD EPYC), summing to 2.8 min.", "Together these used 3.6 vCPU-hours."]}}